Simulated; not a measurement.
{"formula": "LiBa4Ta3O12", "space_group": "P6_3mc", "property": "relaxed structure and ground state", "method": {"name": "RPBE", "program": "dft", "in_general": "The crystal is relaxed with density functional theory in a plane-wave PAW code, using RPBE, a GGA functional, with spin. DFT starts from a learned potential's guess (PET-MAD or PET-OMat) where that lies near the starting structure, and from the starting structure too where the guess goes far. A few collinear magnetic orders are tried wherever a moment survives, and the relaxation keeps the starting symmetry unless such an order lowers it. All this is at 0 K, for perfectly ordered crystals, without zero-point energy, spin–orbit coupling, a Hubbard U or long-range dispersion forces."}, "structure": {"cell": {"a": 5.899, "c": 19.512}, "sites": [["Li", "2a", 0, 0, 0.0248], ["Ba", "2a", 0, 0, 0.1875], ["Ba", "2b", "1/3", "2/3", 0.0437], ["Ba", "2b", "1/3", "2/3", 0.4395], ["Ba", "2b", "1/3", "2/3", 0.8195], ["Ta", "2a", 0, 0, 0.3796], ["Ta", "2b", "1/3", "2/3", 0.2498], ["Ta", "2b", "1/3", "2/3", 0.6234], ["O", "6c", 0.1699, 0.8301, 0.3106], ["O", "6c", 0.1744, 0.8256, 0.5725], ["O", "6c", 0.158, 0.842, 0.9311], ["O", "6c", 0.4982, 0.5018, 0.1933]], "relaxed_in": "RPBE", "starting_structure": "a measured one from the Crystallography Open Database", "before_relaxation": {"space_group": "P6_3mc", "cell": {"a": 5.802, "c": 19.085}, "sites": [["Li", "2a", 0, 0, 0], ["Ba", "2a", 0, 0, 0.1875], ["Ba", "2b", "1/3", "2/3", 0.0625], ["Ba", "2b", "1/3", "2/3", 0.4375], ["Ba", "2b", "1/3", "2/3", 0.8125], ["Ta", "2a", 0, 0, 0.375], ["Ta", "2b", "1/3", "2/3", 0.25], ["Ta", "2b", "1/3", "2/3", 0.625], ["O", "6c", 0.1667, 0.8333, 0.3125], ["O", "6c", 0.1667, 0.8333, 0.5625], ["O", "6c", 0.1667, 0.8333, 0.9375], ["O", "6c", 0.5, 0.5, 0.1875]]}}, "values": {"volume_Å3_per_atom": 14.7, "density_g_per_cm3": 7.29, "formation_energy_eV_per_atom": -2.791, "band_gap_eV": 3.26, "least_direct_gap_eV": 3.26, "magnetic_order": "none"}, "measured": ["The calculation began from the structure of COD 1528754 (Negas et al., Journal of Solid State Chemistry, 1973)."], "notes_on_the_results": {"notes": ["Relaxed LiBa₄Ta₃O₁₂: space group P6_3mc, 40 atoms in the primitive cell, 14.70 Å³ per atom, 7.29 g/cm³", "Neighbours: Li has 6 O (3 at 2.01 and 3 at 2.44 Å) [LiO₆ octahedron, uneven bonds, angles 70 to 100°]. Ba1 and Ba4 have 12 O at 2.82 to 3.00 Å [BaO₁₂ cuboctahedron]. Ba2 has 12 O (3 at 2.83, 6 at 3.00 and 3 at 3.37 Å) [BaO₁₂ cuboctahedron]. Ba3 has 12 O (6 at 2.96, 3 at 3.02 and 3 at 3.06 Å) [BaO₁₂ anticuboctahedron]. Ta1 and Ta3 have 6 O (3 at 1.90 and 3 at 2.20 Å) [TaO₆ octahedron, uneven bonds, angles 86 to 95°]. Ta2 has 6 O (3 at 2.01 and 3 at 2.05 Å) [TaO₆ octahedron]. O1 has 2 Ta at 2.05 and 2.20 Å (178° apart) and 4 Ba (3 at 2.96 and 1 at 3.02 Å). O2 has 1 Ta at 1.90 Å, 1 Li at 2.01 Å and 4 Ba (1 at 2.86, 2 at 3.00 and 1 at 3.06 Å). O3 has 1 Ta at 1.90 Å, 1 Li at 2.44 Å and 4 Ba (1 at 2.82, 1 at 2.83 and 2 at 2.96 Å). O4 has 2 Ta at 2.01 and 2.20 Å (175° apart) and 4 Ba (2 at 2.95, 1 at 3.00 and 1 at 3.37 Å). The shortest Li–Ta distance is 2.83 Å, Li–Ba 3.17 Å, Ba–Ta 3.59 Å and Ba–Ba 3.97 Å.", "DFT ends in this structure both from the starting structure and from a learned potential's guess.", "Formation energy: −2.791 eV per atom, from bcc Li (space group Im-3m), bcc Ba (space group Im-3m), bcc Ta (space group Im-3m) and O₂ molecules.", "Magnetism: no moments survive from a start with parallel spins.", "Band gap (RPBE): 3.26 eV, direct, at Γ."]}, "run_times": {"this_calculation": ["The learned potential PET-MAD, first guess at the structure, which DFT may not use (40 atoms): 11 s on 4 vCPUs (Intel Xeon).", "RPBE single point, 3 runs (40 atoms): from 47 s (98 k-points) to 2.0 min (32 k-points, spin-polarised) on 4 vCPUs (AMD EPYC), summing to 4.8 min.", "RPBE relaxation (40 atoms, 32 k-points, 8 steps): 22 s on 16 vCPUs (Intel Xeon).", "RPBE relaxation (40 atoms, 16 k-points, 9 steps): 94 s on 4 vCPUs (AMD EPYC).", "RPBE single point with band energies (40 atoms, 32 k-points, bands at 40 k-points): 22 s on 16 vCPUs (AMD EPYC).", "RPBE single point with band energies (40 atoms, 32 k-points, bands at 3 k-points): 59 s on 4 vCPUs (AMD EPYC).", "Together these used 42 vCPU-minutes."]}}